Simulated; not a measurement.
{"formula": "Ag2GaS3", "space_group": "Imm2", "property": "plasma frequency and Fermi velocity", "method": {"name": "r²SCAN", "program": "The DFT code and BoltzTraP2 26.3.1", "known_error": "In our tests on 28 metals, its plasma frequencies missed the measured ones by 13% in the median and were mostly too high, most of all in the magnets Fe and FeSn, at 1.7 and 2.6 times the measured."}, "notes": ["BoltzTraP2 interpolated the bands from 638 irreducible k-points. The sums over the Fermi surface are at 300 K, without spin–orbit coupling. The plasma frequency is Drude's, unscreened. All electrons are taken to have one mean free path λ, which isn't calculated. Correlations that make electrons heavier are left out."], "structure": {"cell": {"a": 3.728, "b": 11.757, "c": 5.988}, "sites": [["Ag", "4d", 0, 0.3362, 0], ["Ga", "2a", 0, 0, 0.0177], ["S", "2b", 0, 0.5, 0.2877], ["S", "4d", 0, 0.159, 0.231]], "relaxed_in": "r²SCAN", "starting_structure": "a calculated one from the Alexandria database"}, "values": {"plasma_frequency_eV": 1.93, "rms_fermi_velocity_1e5_m_per_s": 2.58, "resistivity_times_mean_free_path_1e-16_ohm_m2": 36.2, "lowest_plasma_frequency_eV": 1.53, "highest_plasma_frequency_eV": 2.4, "resistivity_times_mean_free_path_along_best_axis_1e-16_ohm_m2": 22.6, "resistivity_times_mean_free_path_along_worst_axis_1e-16_ohm_m2": 51.8}, "ground_state": {"method": "r²SCAN", "program": "dft", "energy_above_hull_meV_per_atom": 75, "magnetic_order": "none"}, "notes_on_the_results": {"notes": ["The plasma frequency is 2.40 eV along a, 1.77 along b and 1.53 along c, with a root mean square of 1.93. On their own k-mesh, these sums have 0.47 states per eV and atom at the Fermi level.", "The resistivity times λ is 22.6 × 10⁻¹⁶ Ω m² along a, 51.5 along c and 51.8 along b, with a harmonic mean of 36.2."]}, "run_times": {"this_property": ["r²SCAN single point with band energies (6 atoms, 432 k-points, bands at 112 k-points): 19 s on 4 vCPUs (AMD EPYC).", "r²SCAN single point with band energies, 4 runs (6 atoms, 432 k-points): from 10 s (bands at 249 k-points) to 13 s (bands at 320 k-points) on 16 vCPUs (AMD EPYC), summing to 48 s.", "BoltzTraP2, band interpolation and Boltzmann transport, 3 runs (6 atoms, 4 bands): from 3 s (112 irreducible k-points) to 5 s (638 irreducible k-points) on 4 vCPUs (AMD EPYC), summing to 11 s.", "Together these used 15 vCPU-minutes."]}}